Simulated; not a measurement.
{"formula": "Au3Sn2Sb2", "space_group": "C2/m", "property": "optical response and colour of a metal", "method": {"name": "r²SCAN+rVV10", "program": "dft", "known_error": "In our tests on 21 metals, its reflectance near 633 nm missed the measured one by 4 percentage points in the median, but by 19 to 28 in copper, TiN and AuAl₂, and in an earlier test by 38 in VN."}, "notes": ["The spectrum is that of independent particles, without local fields or spin–orbit coupling. The free electrons' damping isn't calculated, but taken as 0.1 eV. The transitions between bands are smeared by 0.1 eV, and their lifetimes, which would smooth peaks and dips, are left out.", "A reflectance is a flat surface's at normal incidence, and the colour is that of its mirror reflection in daylight. They and ε are means over polarisations. The film is free-standing and has that mean ε, and the sunlight is AM1.5G. The sphere is far smaller than the wavelength, and a value for a range is a mean over photon energy.", "r²SCAN+rVV10 puts the filled d bands of Au too high, so any transitions from them begin too low, in a true metal by some tenths of an eV.", "The lowest plasmon is taken as the first energy at which ε₁ rises through zero with an ε₂ under 2, or under 5 if that zero is sharp. The strongest peak of energy loss can lie far higher. Over 8 eV ε₁ often grazes zero, so the plasmon can be many eV wide, and another zero could have counted. Its energy hasn't been tested against measurement."], "structure": {"cell": {"a": 13.652, "b": 4.3, "c": 5.859, "beta": 94.41}, "sites": [["Au", "2a", 0, 0, 0], ["Au", "4i", 0.1841, 0, 0.7371], ["Sn", "4i", 0.1906, 0, 0.2523], ["Sb", "4i", 0.4504, 0, 0.2782]], "relaxed_in": "r²SCAN+rVV10", "starting_structure": "a calculated one from the Alexandria database"}, "values": {"unscreened_plasma_energy_of_free_electrons_eV": 5.77, "least_unscreened_plasma_energy_over_polarisations_eV": 4.42, "polarisation_of_plasmon_and_onset": "in the direction in which the crystal conducts best", "lowest_plasmon_eV": 11.09, "interband_onset_eV": null, "reflectance_percent": {"450 nm": 69, "550 nm": 71, "633 nm": 69, "650 nm": 69}, "permittivity_at_633_nm": {"ε1": -14, "ε2": 27}, "interband_ε2": {"0.5 eV": 74, "0.75 eV": 70, "1 eV": 56, "1.25 eV": 43, "1.5 eV": 34, "2 eV": 26, "3 eV": 12, "5 eV": 4.6}, "plasmonic_quality_−ε1/ε2_at_633_nm": 0.51, "colour_CIELAB": {"L*": 87, "a*": -2, "b*": 2, "C*": 2}, "sunlight_absorbed_by_an_opaque_piece_percent": 27, "daylight_through_a_10_nm_film_percent": 16, "width_of_hyperbolic_range_eV": 0.0, "absorption_of_a_small_sphere_in_water_um2_per_um3": {"400 to 700 nm": 12, "700 to 1350 nm": 3.1}, "mean_interband_ε2_from_800_to_2500_nm": 54}, "ground_state": {"method": "r²SCAN+rVV10", "program": "dft", "energy_above_hull_meV_per_atom": 59, "magnetic_order": "none"}, "notes_on_the_results": {"notes": ["The free electrons' plasma energy is 5.77 eV (6.7 along c, 6.0 along b and 4.4 perpendicular to the bc plane). The plasmon is given for light polarised in the direction in which the crystal conducts best. With the transitions between bands, the lowest plasmon lies at 11.09 eV, where that polarisation's ε₁ rises through zero and ε₂, with the free electrons' part, is 1.2.", "For light polarised in the direction in which the crystal conducts best, the ε₂ of the transitions between bands is already over 1 at 0.3 eV, the lowest energy that is looked at, so no onset is given. A clear window, in which it stays under 1 just above the plasmon, is looked for only where the plasmon lies under 5 eV.", "At 633 nm, depending on the polarisation, the reflectance runs from 68 to 71%, a contrast of 3 points.", "The absorption of a small sphere of it in water has no strong, clear peak between 0.5 and 5 eV, but rises to 114 μm² per μm³ by 5 eV. The sphere's plasmon needs ε₁ near −3.5 and a small ε₂.", "The remaining notes are on the crystal's structure and ground state.", "Another structure of this formula, one from Alexandria in space group C2/m too but with its atoms arranged differently, lies 29 meV per atom below the crystal."]}, "run_times": {"this_property": ["r²SCAN+rVV10 single point with independent-particle optics (7 atoms, 384 k-points, 108 bands, k·p interpolation between the k-points): 49 s on 16 vCPUs (AMD EPYC)."]}}